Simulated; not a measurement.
{"material": "amorphous SiO₂/largely crystalline HfO₂ with an oxide layer of 50% Mg and 50% Tm, at 3.6×10¹⁴ cations/cm²", "family": "thinner and thicker dipole layers between amorphous silica and largely crystalline hafnia", "design": {"dopant": "Mg", "codopant": "Tm", "share": 50, "cations": 4}, "added_cations_1e14_per_cm2": {"Mg": 1.81, "Tm": 1.81}, "method": "Learned potentials made this structure. NEP89 quenched the two films, and PET-MAD relaxed them, and then, with every mass set to 25 u, melted the middle of the stack at 5000 K, held it at 3200 K for 4.5 ps, cooled it to 1400 K in 9 ps and then to 100 K, and relaxed it. r²SCAN in our DFT code at 500 eV (PAW, Γ point, dipole correction) then relaxed it for up to 12 steps, towards 0.12 eV/Å. Atoms tagged 0 stayed where the potentials put them, and those tagged 2 moved as one body. The undoped stacks' and crystalline oxides' values were calculated beforehand in our DFT code, with the same PAW files. A threshold shift is the vacuum step of a blank, which is the same stack with a layer of HfO₂, less this stack's. The learned potential is poor for open 4f shells, so it melted Lu in place of Tm, and only the DFT relaxation tells the two apart. There Tm is trivalent, with its 4f electrons held in the core, so their levels are left out of the gap. The blank's layer has as many cations as this one. What HSE06 adds to the blank is taken from a blank with eight. No cell was tested for whether bonds still join the silica to the hafnia.", "check_against_measurements": "At this dose the method failed its check. With La, Al and Y, mean shifts from the blank were 0.165 V off, where predicting no shift gives 0.166, though the three came out in the measured order. From the stack with no layer, which wasn't the check's zero, they were 0.05 V off. The measured values were interpolated or scaled from other doses, and the other elements and quantities are unchecked at this one. Measured with Mg alone, in other stacks: −0.2 V (Ritzenthaler et al., ICICDT 2015) and −0.5 V (Sato et al., VLSI Symposium 2008), both at unknown doses. No measured shift was compared for Tm.", "limits": "There is no silicon channel, gate metal or fixed charge, and the layer was put at the interface by hand. The potentials have no explicit long-range electrostatics. PET-MAD's energies favour large dipoles more than r²SCAN's do, so it probably exaggerates differences between layers. The slab's free faces can set its gap. The melt's height is fixed by an assumed volume for each oxide, which the added thickness mostly repeats.", "note": "This is one small glass. Its step scatters from glass to glass by 0.6 to 1.2 V, depending on the layer, so only the mean of many is a prediction. A state's shares are as our DFT code divides it among the atoms, and another division would give other shares.", "caution": "Some of these results are doubtful; see the notes after them.", "zero_of_the_shifts": "The blank only adds HfO₂ to HfO₂, which should shift nothing, yet its vacuum step lies 0.21 ± 0.05 V from that of the stack with no layer, for an unknown cause. So the zero of these shifts is unsure by about that much, and those from the blank were mostly more negative than the measured ones.", "threshold_shift_of_all_cells_V": {"mean": -0.26, "standard_error": 0.084, "cells": 127, "mean_from_the_stack_with_no_layer": -0.047}, "r2SCAN": {"vacuum_step_hafnia_less_silica_eV": -1.22, "slab_gap_eV": 4.318, "highest_filled_state_shares": {"Si": 0.01, "O": 0.94, "Hf": 0.03, "Tm": 0.01, "Mg": 0.01}, "lowest_empty_state_shares": {"Si": 0.0, "O": 0.4, "Hf": 0.6, "Tm": 0.0, "Mg": 0.0}, "threshold_shift_V": -0.523, "largest_force_left_eV_per_angstrom": 0.109, "dopants": {"Mg": {"effective_coordination_number": 3.61, "oxygen_bond_angstrom": 2.006, "share_of_its_oxygens_on_Si": 0.88, "share_of_its_oxygens_on_Hf": 0.12}, "Tm": {"effective_coordination_number": 5.81, "oxygen_bond_angstrom": 2.266, "share_of_its_oxygens_on_Si": 0.69, "share_of_its_oxygens_on_Hf": 0.69}}, "Si_O_Si_bridges": 41, "oxygens_on_one_Si": 15, "O_O_bonds": 0}, "structure_from_the_learned_potentials": {"cell_angstrom": [10.5, 10.5, 28.0], "elements": "Si O O O O O O Si O Si O O Si O Si Si O O O O O O O Si O Si Si Si O Si O O Si O Si O O O Si Si O O O O O O Si Si O O O O O O Si Si O O O O O Si Si O O O O Si O Si O Si O Hf Hf O Hf Hf Hf O O Hf Hf O O Hf Hf O Hf O O O O O O O Hf O Hf Hf O O O Hf O O O O O O Hf O O Hf O O O Hf O O O Hf O O O Hf O Hf O O O O O O O Hf Hf O Hf Hf O O O O O O Tm Tm Mg O O O Mg", "tags": "000101010101000101100110101010011100000101101001111000110010110010111110122221212221221211212122211112212211221111111222222112211121212112212111111111111", "positions_angstrom": [[4.192, 7.309, 6.562], [10.113, 2.678, 7.238], [5.676, 0.878, 5.44], [1.69, 1.643, 11.131], [7.445, 2.252, 6.945], [5.624, 9.597, 12.849], [2.158, 2.069, 6.716], [4.283, 9.884, 13.705], [2.629, 6.923, 6.334], [1.274, 2.423, 12.584], [1.363, 6.406, 8.663], [4.099, 8.556, 14.646], [7.486, 5.762, 8.896], [6.693, 7.176, 8.783], [5.198, 10.013, 6.259], [8.509, 0.25, 10.126], [8.448, 8.192, 6.695], [7.585, 5.432, 10.471], [1.618, 5.736, 11.087], [10.499, 6.681, 6.295], [5.989, 3.708, 5.572], [2.735, 2.879, 13.138], [3.991, 6.391, 10.098], [3.377, 1.341, 7.512], [9.833, 0.048, 11.119], [1.363, 6.176, 7.035], [9.57, 0.695, 12.669], [5.959, 2.256, 6.322], [7.432, 7.732, 11.894], [1.162, 3.162, 7.398], [6.44, 9.789, 7.28], [9.416, 7.099, 17.119], [2.312, 6.768, 10.016], [8.599, 1.885, 12.439], [8.837, 1.728, 7.543], [5.156, 6.067, 6.202], [8.263, 9.516, 9.098], [6.666, 4.734, 7.942], [5.213, 7.354, 9.4], [0.533, 5.343, 12.211], [4.788, 8.552, 5.656], [2.202, 4.274, 16.876], [5.511, 2.984, 12.636], [4.737, 2.256, 7.422], [7.256, 10.411, 11.12], [1.644, 3.34, 8.954], [6.424, 5.077, 6.348], [6.476, 9.05, 11.589], [2.054, 8.259, 10.525], [0.979, 3.204, 15.023], [0.54, 1.158, 13.229], [8.926, 6.031, 8.213], [8.643, 1.626, 9.15], [3.774, 10.405, 6.928], [4.413, 1.735, 15.92], [7.944, 6.154, 11.938], [4.245, 7.67, 8.16], [7.83, 5.786, 5.848], [5.412, 8.574, 10.453], [1.404, 4.589, 6.712], [0.448, 8.384, 15.0], [9.424, 9.064, 14.982], [8.938, 6.659, 6.702], [8.978, 0.225, 6.93], [8.132, 8.133, 15.069], [2.813, 1.052, 9.009], [9.592, 6.078, 12.052], [2.519, 2.423, 9.958], [0.392, 3.714, 12.184], [4.091, 3.584, 12.363], [7.262, 5.256, 13.08], [8.029, 9.513, 7.488], [7.763, 9.454, 18.704], [9.447, 1.435, 22.133], [4.199, 9.268, 21.032], [0.7, 7.829, 22.557], [5.948, 1.433, 22.134], [2.417, 0.139, 18.338], [9.447, 6.684, 22.132], [7.707, 4.212, 18.895], [2.449, 8.152, 20.74], [7.697, 9.271, 21.036], [2.448, 6.681, 22.129], [4.079, 6.722, 18.235], [0.694, 5.389, 22.499], [0.698, 4.018, 21.031], [2.524, 4.44, 14.859], [7.693, 5.391, 22.506], [4.262, 7.885, 16.563], [2.964, 6.483, 15.566], [7.699, 2.583, 22.559], [9.332, 4.305, 16.902], [5.948, 2.904, 20.744], [2.891, 9.729, 12.858], [7.699, 7.833, 22.56], [4.197, 7.83, 22.558], [7.696, 4.021, 21.034], [0.796, 1.456, 18.257], [7.612, 2.976, 16.972], [6.077, 0.166, 18.377], [5.79, 1.558, 16.83], [2.448, 2.901, 20.739], [4.196, 2.58, 22.558], [0.61, 8.203, 17.208], [7.693, 0.142, 22.508], [9.436, 0.182, 20.549], [4.205, 4.258, 18.986], [6.071, 4.302, 16.908], [0.7, 2.58, 22.557], [2.443, 0.177, 20.547], [2.523, 5.354, 18.484], [9.509, 9.653, 16.582], [4.226, 9.923, 18.948], [0.457, 3.076, 16.953], [4.0, 4.971, 13.27], [4.426, 0.693, 14.648], [7.66, 1.487, 18.539], [0.698, 9.268, 21.031], [9.446, 8.156, 20.744], [5.943, 0.181, 20.548], [0.694, 0.139, 22.501], [4.198, 4.019, 21.031], [2.444, 5.427, 20.547], [0.575, 9.489, 18.796], [7.302, 3.228, 14.999], [5.948, 6.682, 22.133], [5.942, 5.43, 20.546], [5.838, 5.493, 18.409], [2.501, 9.026, 17.03], [1.012, 6.712, 18.401], [4.198, 0.139, 22.504], [9.341, 1.781, 16.713], [5.949, 8.155, 20.745], [5.828, 9.228, 16.953], [9.435, 5.431, 20.547], [9.349, 5.568, 18.456], [9.418, 0.466, 18.268], [9.447, 2.906, 20.744], [2.448, 1.432, 22.131], [7.525, 7.996, 16.998], [4.197, 5.388, 22.502], [5.978, 6.733, 16.336], [7.485, 6.698, 18.567], [0.604, 4.219, 18.886], [1.262, 5.757, 13.619], [3.23, 1.321, 16.966], [5.877, 4.778, 14.798], [2.201, 7.707, 13.933], [7.38, 3.123, 13.042], [4.21, 3.254, 15.351], [3.622, 3.306, 10.762], [9.212, 10.028, 13.726], [1.936, 10.03, 11.154]]}, "structure_after_r2SCAN": {"cell_angstrom": [10.5, 10.5, 28.0], "elements": "Si O O O O O O Si O Si O O Si O Si Si O O O O O O O Si O Si Si Si O Si O O Si O Si O O O Si Si O O O O O O Si Si O O O O O O Si Si O O O O O Si Si O O O O Si O Si O Si O Hf Hf O Hf Hf Hf O O Hf Hf O O Hf Hf O Hf O O O O O O O Hf O Hf Hf O O O Hf O O O O O O Hf O O Hf O O O Hf O O O Hf O O O Hf O Hf O O O O O O O Hf Hf O Hf Hf O O O O O O Tm Tm Mg O O O Mg", "tags": "000101010101000101100110101010011100000101101001111000110010110010111110122221212221221211212122211112212211221111111222222112211121212112212111111111111", "positions_angstrom": [[4.192, 7.309, 6.562], [10.113, 2.678, 7.238], [5.676, 0.878, 5.44], [1.655, 1.653, 11.162], [7.445, 2.252, 6.945], [5.691, 9.557, 12.805], [2.158, 2.069, 6.716], [4.262, 9.826, 13.498], [2.629, 6.923, 6.334], [1.198, 2.411, 12.799], [1.363, 6.406, 8.663], [4.031, 8.446, 14.348], [7.486, 5.762, 8.896], [6.693, 7.176, 8.783], [5.198, 10.013, 6.259], [8.54, 0.26, 10.12], [8.448, 8.192, 6.695], [7.561, 5.354, 10.435], [1.658, 5.408, 10.943], [10.499, 6.681, 6.295], [5.989, 3.708, 5.572], [2.783, 2.952, 12.914], [3.984, 6.378, 10.088], [3.377, 1.341, 7.512], [9.954, -0.16, 10.958], [1.363, 6.176, 7.035], [9.621, 0.541, 12.467], [5.959, 2.256, 6.322], [7.457, 7.669, 11.79], [1.162, 3.162, 7.398], [6.44, 9.789, 7.28], [9.397, 6.787, 16.65], [2.291, 6.623, 10.058], [8.686, 1.71, 11.986], [8.837, 1.728, 7.543], [5.156, 6.067, 6.202], [8.263, 9.516, 9.098], [6.666, 4.734, 7.942], [5.213, 7.354, 9.4], [0.489, 5.177, 12.04], [4.788, 8.552, 5.656], [2.048, 4.1, 16.434], [5.57, 3.095, 12.484], [4.737, 2.256, 7.422], [7.285, 10.356, 11.086], [1.644, 3.34, 8.954], [6.424, 5.077, 6.348], [6.518, 9.004, 11.541], [1.938, 7.984, 10.891], [1.043, 2.939, 14.492], [0.532, 0.94, 13.136], [8.926, 6.031, 8.213], [8.643, 1.626, 9.15], [3.774, 10.405, 6.928], [4.297, 1.678, 15.676], [8.016, 6.12, 11.839], [4.245, 7.67, 8.16], [7.83, 5.786, 5.848], [5.395, 8.565, 10.446], [1.404, 4.589, 6.712], [0.4, 8.212, 14.506], [9.363, 8.816, 14.574], [8.938, 6.659, 6.702], [8.978, 0.225, 6.93], [8.106, 7.838, 14.633], [2.813, 1.052, 9.009], [9.658, 6.079, 11.803], [2.464, 2.386, 9.975], [0.235, 3.584, 12.127], [4.12, 3.608, 12.132], [7.456, 5.147, 12.971], [8.029, 9.513, 7.488], [7.722, 9.154, 18.292], [9.407, 1.126, 21.672], [4.16, 8.959, 20.571], [0.661, 7.52, 22.096], [5.908, 1.124, 21.673], [2.345, -0.108, 17.926], [9.407, 6.375, 21.671], [7.731, 3.91, 18.463], [2.409, 7.843, 20.279], [7.657, 8.962, 20.575], [2.409, 6.372, 21.668], [4.038, 6.501, 17.87], [0.655, 5.08, 22.038], [0.658, 3.709, 20.57], [2.547, 4.439, 14.53], [7.653, 5.082, 22.045], [4.208, 7.768, 16.258], [2.863, 6.414, 15.288], [7.659, 2.274, 22.098], [9.377, 3.988, 16.455], [5.909, 2.595, 20.283], [2.928, 9.736, 12.59], [7.66, 7.523, 22.099], [4.158, 7.52, 22.097], [7.657, 3.712, 20.573], [0.714, 1.183, 17.922], [7.634, 2.685, 16.567], [6.049, -0.095, 17.95], [5.646, 1.42, 16.588], [2.408, 2.592, 20.278], [4.156, 2.271, 22.097], [0.591, 7.9, 16.726], [7.654, -0.167, 22.047], [9.396, -0.127, 20.088], [4.167, 3.987, 18.501], [6.189, 4.099, 16.495], [0.661, 2.271, 22.096], [2.404, -0.132, 20.086], [2.5, 5.128, 18.05], [9.442, 9.327, 16.189], [4.177, 9.576, 18.428], [0.47, 2.745, 16.558], [4.036, 5.024, 13.027], [4.326, 0.645, 14.417], [7.657, 1.177, 18.091], [0.659, 8.959, 20.57], [9.407, 7.847, 20.283], [5.904, -0.128, 20.087], [0.655, -0.17, 22.04], [4.158, 3.71, 20.57], [2.405, 5.118, 20.086], [0.535, 9.182, 18.344], [7.33, 2.906, 14.618], [5.909, 6.372, 21.672], [5.902, 5.121, 20.085], [5.802, 5.267, 17.965], [2.409, 8.878, 16.57], [0.965, 6.449, 17.981], [4.159, -0.171, 22.043], [9.369, 1.468, 16.272], [5.909, 7.845, 20.284], [5.866, 9.047, 16.476], [9.396, 5.122, 20.086], [9.343, 5.269, 17.997], [9.389, 0.152, 17.848], [9.408, 2.596, 20.283], [2.408, 1.123, 21.67], [7.51, 7.728, 16.578], [4.158, 5.078, 22.042], [5.886, 6.533, 15.99], [7.483, 6.416, 18.136], [0.583, 3.908, 18.443], [1.216, 5.646, 13.419], [3.038, 1.267, 16.64], [5.929, 4.56, 14.43], [2.228, 7.634, 13.406], [7.502, 2.986, 12.688], [4.182, 3.201, 15.12], [3.706, 3.253, 10.574], [9.043, 9.923, 13.466], [1.71, 10.015, 11.085]]}, "notes_on_the_results": {"known_limit": "Where our DFT code holds a lanthanide's 4f shell in the core, it uses pslibrary's PAW files with an added f projector. That projector was set by agreement with VASP, so a repeat in VASP isn't wholly independent. "}, "run_times": ["melt and quench of 2 cells with the learned potential PET-MAD, 64 runs (153 atoms): 1,889 to 3,567 s each on 4 vCPUs (AMD EPYC, Intel Xeon).", "r²SCAN relaxation in our DFT code, 128 runs (153 atoms): 100 to 646 s each on 16 vCPUs (AMD EPYC, Intel Xeon).", "HSE06 single point in our DFT code, 4 runs (153 atoms): 414 to 759 s each on 16 vCPUs (AMD EPYC)."]}